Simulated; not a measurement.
{"formula": "W18O49", "space_group": "P2/m", "property": "relaxed structure and ground state", "method": {"name": "r²SCAN+D3", "program": "dft", "in_general": "The crystal is relaxed with density functional theory in a plane-wave PAW code, using r²SCAN+D3, with spin. That is r²SCAN, a meta-GGA functional, with the D3(BJ) correction for dispersion forces. DFT starts from a learned potential's guess (PET-MAD or PET-OMat) where that lies near the starting structure, and from the starting structure too where the guess goes far. A few collinear magnetic orders are tried wherever a moment survives, and the relaxation keeps the starting symmetry unless such an order lowers it. All this is at 0 K, for perfectly ordered crystals, without zero-point energy, spin–orbit coupling or a Hubbard U. D3 adds an attraction between pairs of atoms, whose strength goes by their elements and their numbers of neighbours. It is used with Becke–Johnson damping and without its three-body term. D4 has one, but its pair terms differ too, since they depend on charges and have other fitted numbers. In the binding between layers, chains or molecules, that difference outweighed the triples in about half of 38 crystals that we compared. For some elements the pairs' strength can change abruptly with the number of neighbours, which put steps of up to 75 meV per atom in the energies of their measured crystals as we scaled the cells. Such steps turned up with Cr, Mn, Fe, Co, Ni, Ge, Mo, Tc, Ru, Pd, In, Sn, W, Re, Tl and Pb, though seldom with some of them.", "caveats": ["This is the oxide that is also written WO₂.₇₂."]}, "notes": ["The dispersion term of r²SCAN+D3 can change abruptly with an atom's number of neighbours. As we scaled measured crystals' cells, this put steps of up to 8 meV per atom in the energies of some with W. We didn't check this crystal or its elements' references for such a step. One could make its cell and energy wrong."], "values": {"volume_Å3_per_atom": 13.11, "density_g_per_cm3": 7.74, "formation_energy_eV_per_atom": -2.293, "band_gap_eV": 0.0, "magnetic_order": "none"}, "structure": {"cell": {"a": 14.029, "b": 3.781, "c": 17.694, "beta": 110.65}, "sites": [["W", "2m", 0.0241, 0, 0.7762], ["W", "2m", 0.0706, 0, 0.5724], ["W", "2m", 0.1247, 0, 0.0862], ["W", "2m", 0.2006, 0, 0.4137], ["W", "2m", 0.246, 0, 0.7555], ["W", "2m", 0.2845, 0, 0.9526], ["W", "2m", 0.3525, 0, 0.2789], ["W", "2m", 0.3684, 0, 0.6274], ["W", "2m", 0.4946, 0, 0.8584], ["O", "1a", 0, 0, 0], ["O", "2m", 0.035, 0, 0.1489], ["O", "2m", 0.0841, 0, 0.4628], ["O", "2m", 0.0916, 0, 0.3122], ["O", "2m", 0.0972, 0, 0.6936], ["O", "2m", 0.1754, 0, 0.8408], ["O", "2m", 0.2064, 0, 0.0156], ["O", "2m", 0.2339, 0, 0.1876], ["O", "2m", 0.2248, 0, 0.6358], ["O", "2m", 0.2908, 0, 0.358], ["O", "2m", 0.3046, 0, 0.5175], ["O", "2m", 0.3548, 0, 0.8683], ["O", "2m", 0.3828, 0, 0.7448], ["O", "2m", 0.4178, 0, 0.1937], ["O", "2m", 0.413, 0, 0.0345], ["O", "2m", 0.495, 0, 0.3529], ["O", "2n", 0.0329, 0.5, 0.7775], ["O", "2n", 0.0731, 0.5, 0.5756], ["O", "2n", 0.1277, 0.5, 0.0863], ["O", "2n", 0.1967, 0.5, 0.4167], ["O", "2n", 0.2461, 0.5, 0.7566], ["O", "2n", 0.2843, 0.5, 0.9483], ["O", "2n", 0.357, 0.5, 0.2806], ["O", "2n", 0.3654, 0.5, 0.63], ["O", "2n", 0.4872, 0.5, 0.8609]], "relaxed_in": "r²SCAN+D3", "starting_structure": "a calculated one from the Materials Project", "before_relaxation": {"space_group": "P2/m", "cell": {"a": 14.199, "b": 3.859, "c": 18.287, "beta": 109.71}, "sites": [["W", "2m", 0.0254, 0, 0.7766], ["W", "2m", 0.083, 0, 0.5834], ["W", "2m", 0.1252, 0, 0.0849], ["W", "2m", 0.1921, 0, 0.4176], ["W", "2m", 0.2537, 0, 0.7605], ["W", "2m", 0.2865, 0, 0.9506], ["W", "2m", 0.3449, 0, 0.2797], ["W", "2m", 0.3725, 0, 0.6277], ["W", "2m", 0.4998, 0, 0.8568], ["O", "1a", 0, 0, 0], ["O", "2m", 0.0289, 0, 0.146], ["O", "2m", 0.0738, 0, 0.4687], ["O", "2m", 0.0862, 0, 0.312], ["O", "2m", 0.105, 0, 0.6998], ["O", "2m", 0.1756, 0, 0.8413], ["O", "2m", 0.2067, 0, 0.0231], ["O", "2m", 0.2267, 0, 0.1898], ["O", "2m", 0.2336, 0, 0.6398], ["O", "2m", 0.2896, 0, 0.3589], ["O", "2m", 0.3081, 0, 0.5215], ["O", "2m", 0.3619, 0, 0.8711], ["O", "2m", 0.3891, 0, 0.7455], ["O", "2m", 0.4115, 0, 0.1961], ["O", "2m", 0.4145, 0, 0.0414], ["O", "2m", 0.4882, 0, 0.3512], ["O", "2n", 0.0338, 0.5, 0.7772], ["O", "2n", 0.0812, 0.5, 0.5835], ["O", "2n", 0.1251, 0.5, 0.0878], ["O", "2n", 0.1899, 0.5, 0.4208], ["O", "2n", 0.2527, 0.5, 0.7606], ["O", "2n", 0.2853, 0.5, 0.9495], ["O", "2n", 0.3498, 0.5, 0.2793], ["O", "2n", 0.3721, 0.5, 0.6322], ["O", "2n", 0.4906, 0.5, 0.8563]]}}, "measured": ["Measured at an unlisted temperature: a = 14.028 Å, b = 3.783 Å, c = 17.704 Å and β = 110.59° (Lamire et al., Revue de Chimie Minerale 24, 369, 1987; COD 1001678). The relaxed volume is 0.1% smaller. In the measured cell, the relaxed fractional coordinates put every atom within 0.05 Å of its measured place."], "notes_on_the_results": {"notes": ["Relaxed W₁₈O₄₉: space group P2/m, 67 atoms in the primitive cell, 13.11 Å³ per atom, 7.74 g/cm³", "Neighbours: W1, W3, W4, W6, W7, W8 and W9 have 6 O at 1.78 to 2.10 Å [WO₆ octahedron, uneven bonds, angles 70 to 107°]. W2 has 6 O at 1.89 to 2.06 Å and 1 W at 2.63 Å [WO₆ octahedron, angles 70 to 99°]. W5 has 7 O at 1.89 to 2.08 Å [WO₇ pentagonal bipyramid]. O1, O2, O4, O7, O8, O10, O11, O15, O17, O18, O19, O20, O21, O22, O23, O24 and O25 have 2 W at 1.79 to 1.97 Å (156 to 180° apart). O3, O5, O6, O9 and O12 have 3 W at 1.99 to 2.10 Å. O13 has 3 W (1 at 1.99, 1 at 2.02 and 1 at 2.07 Å). O14 has 2 W at 1.78 and 2.02 Å (165° apart). O16 has 2 W at 1.82 and 1.97 Å (152° apart).", "DFT ends in this structure both from the starting structure and from a learned potential's guess.", "Formation energy: −2.293 eV per atom, from bcc W (space group Im-3m) and O₂ molecules.", "Magnetism: no moments.", "No state is clearly lower than this one, of those found from 13 collinear starts.", "Band gap (r²SCAN+D3): none, so it is a metal. Its Fermi level lies about 0.9 eV above a gap of about 0.3 eV, with 8 electrons between them for every 67 atoms. The density of states at the Fermi level, averaged over about 0.1 eV, is 0.18 per eV per atom."]}, "run_times": {"this_calculation": ["The learned potential PET-MAD, first guess at the structure, which DFT may not use (67 atoms): 29 s on 4 vCPUs (Intel Xeon).", "r²SCAN+D3 single point, 30 runs: from 16 s (67 atoms, 30 k-points, light settings) to 9.8 min (67 atoms, 108 k-points, spin-polarised) on 16 vCPUs, summing to 44 min.", "r²SCAN+D3 relaxation, 3 runs (67 atoms): from 80 s (54 k-points, 7 steps) to 1.9 min (21 k-points, spin-polarised, 8 steps) on 16 vCPUs (AMD EPYC), summing to 4.9 min.", "r²SCAN+D3 single point (67 atoms, 24 k-points, spin-polarised, light settings): 5.9 min on 16 vCPUs (Intel Xeon).", "r²SCAN+D3 single point with band energies (67 atoms, 64 k-points, bands at 94 k-points): 1.9 min on 16 vCPUs (AMD EPYC).", "s-dftd3, D3 dispersion energies at several volumes (67 atoms): 2 s on 4 vCPUs (Intel Xeon).", "Together these used 15 vCPU-hours."]}}